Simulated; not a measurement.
{"formula": "Bi3AlMo2O12", "space_group": "C2/c", "property": "band gap under pressure", "method": {"name": "r²SCAN, from cells of slightly less and more volume with the shape and atoms relaxed, at 0 K", "program": "dft", "known_error": "In our tests of r²SCAN on nine mostly stiff crystals without moments, the gap's dE/d ln V was on average 1.0 eV from the measured one and its dE/dP 7 meV per GPa, though a soft crystal's error per GPa can be many times that."}, "notes": ["The slopes leave out spin–orbit coupling, which can change them.", "The remaining notes are on the crystal's structure and ground state.", "With spin–orbit coupling a gap in r²SCAN is usually too narrow, so it needn't be nearer the real one than the gap without."], "caution": "The crystal's structure or ground state is in some doubt; see the notes after the results.", "values": {"gap_slope_with_pressure_meV_per_GPa": -78.2, "gap_slope_with_log_volume_eV": 6.56, "least_direct_gap_slope_with_log_volume_eV": 6.14, "hydrostatic_bulk_modulus_GPa": 83.9}, "structure": {"cell": {"a": 16.849, "b": 11.672, "c": 5.211, "beta": 107.73}, "sites": [["Bi", "4e", 0, 0.1527, 0.25], ["Bi", "8f", 0.1467, 0.3887, 0.3993], ["Al", "4e", 0, 0.6252, 0.25], ["Mo", "8f", 0.1702, 0.1278, 0.9278], ["O", "8f", 0.0461, 0.2965, 0.535], ["O", "8f", 0.0833, 0.4524, 0.9801], ["O", "8f", 0.0926, 0.0471, 0.6964], ["O", "8f", 0.1169, 0.2072, 0.1269], ["O", "8f", 0.2173, 0.2132, 0.7387], ["O", "8f", 0.2493, 0.0413, 0.1463]], "relaxed_in": "r²SCAN", "starting_structure": "a guess, made by putting other elements into another crystal's structure, and relaxing or resizing it with learned potentials"}, "ground_state": {"method": "r²SCAN", "program": "dft", "energy_above_hull_meV_per_atom": 1, "band_gap_eV": 3.01, "band_gap_with_spin_orbit_eV": 2.9, "magnetic_order": "none"}, "notes_on_the_results": {"notes": ["With 2% less and more volume (steps of 0.02 in ln V), and the shape and atoms relaxed, the pressure changes by +1.82 and −1.54 GPa, which is a bulk modulus of 83.9 GPa. Each 1% of volume changes a by 0.27%, b by 0.49% and c by 0.24%, and the angles too.", "The r²SCAN gap changes by −134 meV when squeezed and by +128 meV when stretched, so dE/d ln V is 6.56 eV and dE/dP is −78.2 meV per GPa.", "The least direct gap changes by −125 meV when squeezed and by +121 meV when stretched, so its dE/d ln V is 6.14 eV and its dE/dP is −73.1 meV per GPa.", "The remaining notes are on the crystal's structure and ground state.", "The ground state's band edges weren't searched for again with spin–orbit coupling, so its gap with that may be too wide.", "Without spin–orbit coupling, a wide gap in r²SCAN of an oxide of Bi is typically within about 10% of the measured edge of absorption."]}, "run_times": {"this_property": ["r²SCAN relaxation in a fixed cell, 7 runs (36 atoms, 105 k-points): from 46 s (5 steps) to 77 s (7 steps) on 16 vCPUs (AMD EPYC), summing to 7.4 min.", "r²SCAN single point with band energies, 3 runs (36 atoms, 24 k-points, bands at 42 k-points): 13 to 16 s each on 16 vCPUs (AMD EPYC), summing to 44 s.", "Together these used 2.2 vCPU-hours."]}}